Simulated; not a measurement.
{"formula": "CaNi2Ga2", "space_group": "I4/mmm", "property": "electric field gradients and quadrupole couplings", "method": {"name": "r²SCAN", "program": "our DFT code", "known_error": "In our tests on 74 crystals, none a known magnet or with a U, 83 quadrupole couplings lay typically 10% from the measured ones, but small ones can be far off, and in four salts with nearly degenerate d orbitals Fe's Mössbauer splittings were mostly 1.6 to 3 times too large."}, "notes": ["The gradients are for atoms at rest. Vzz is the tensor's principal value of largest size. A coupling is the size of eQVzz/h, for the isotope's tabulated quadrupole moment Q (Stone, IAEA, INDC(NDS)-0833, 2021).", "The gradient at Ni is less sure than the known error says. In our repeats of gradients over 0.3 × 10²¹ V/m² that passed our other checks, our DFT code's and VASP's sizes differed by over a quarter at 17 of 48 sites of Ni and 12 of 44 of Ir, against 4% of all others.", "The gradients are those of the magnetic state, whose order, uneven filling of the orbitals or slight distortion can give a site a gradient or an asymmetry that the structure's symmetry forbids. Where it makes a site's atoms differ, the largest is given. An NQR line leaves out the hyperfine field of that order, which would split it."], "caution": "Some of these results are doubtful; see the notes after them.", "structure": {"cell": {"a": 3.997, "c": 10.356}, "sites": [["Ca", "2a", 0, 0, 0], ["Ni", "4d", 0, 0.5, 0.25], ["Ga", "4e", 0, 0, 0.3709]], "relaxed_in": "r²SCAN", "starting_structure": "a calculated one from the Alexandria database"}, "values": {"sites": {"Ca": {"Vzz_1e21_V_per_m2": -1.22, "asymmetry": 0.0, "isotope": "43Ca", "quadrupole_coupling_size_MHz": 1.21, "highest_NQR_line_MHz": 0.258}, "Ni": {"Vzz_1e21_V_per_m2": -2.12, "asymmetry": 0.0, "isotope": "61Ni", "quadrupole_coupling_size_MHz": 8.3, "highest_NQR_line_MHz": 4.15}, "Ga": {"Vzz_1e21_V_per_m2": 2.26, "asymmetry": 0.0, "Vzz_axis": "along c", "isotope": "69Ga", "quadrupole_coupling_size_MHz": 9.35, "highest_NQR_line_MHz": 4.67}}}, "ground_state": {"method": "r²SCAN", "program": "our DFT code", "energy_above_hull_meV_per_atom": 52, "magnetic_order": "antiferromagnetic", "kind_of_order_is_decided_in_this_method": false}, "notes_on_the_results": {"notes": ["By Löwdin's projections, Ga's p orbital along the axis of Vzz holds 0.82 electrons, and the two across it 0.87 each on average. These counts move charge from anions to cations, so they compare only between sites with like neighbours, and to about 0.03 electron. In our tests an imbalance of under 0.2 electron followed the gradient poorly.", "At Ca and Ni, a coarser mesh of k-points may change the gradient by up to a quarter, or by 0.04 × 10²¹ V/m² where it is small.", "The remaining notes are on the crystal's structure and ground state.", "The magnetic order is undecided, since the lowest states are too close to rank with confidence. DFT often gives a metal weak moments that the real one lacks, so this one's may not be real."]}, "run_times": {"this_property": ["Our DFT code, r²SCAN single point with electric field gradients, 2 runs (10 atoms, spin-polarised): 12 s (1,152 k-points) and 18 s (2,420 k-points) on 16 vCPUs (AMD EPYC).", "Our DFT code, r²SCAN single point (10 atoms, 576 k-points, spin-polarised): 14 s on 16 vCPUs (Intel Xeon).", "Together these used 12 vCPU-minutes."]}}